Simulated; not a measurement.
{"material": "amorphous Ge₇Se₉₃", "nominal_atomic_percent": {"Ge": 7.0, "Se": 93.0}, "how_its_cells_were_made": "A learned potential (a NEP) cooled 6 melts of about 100 atoms (starting temperature 1200 K) at 0.7 K/ps, under 0.3 GPa, and another, PET-MAD, annealed them. VASP, in r²SCAN+rVV10 without spin, then relaxed each glass's atoms and volume at 0 K. The melts were cooled under a load, which was chosen to bring six trial glasses near their measured densities. So fast a quench leaves more disorder than a real glass has, and the composition may really crystallise or unmix.", "cells": 6, "density": {"method": "The volume that VASP's r²SCAN+rVV10 gave after the learned potential's quench.", "known_error": "It was about 4% under the measured density in 32 chalcogenide glasses and films.", "g_per_cm3": 4.18}, "thermal_conductivity": {"method": "Calculated by the harmonic theory of Allen and Feldman, in r²SCAN+rVV10 without spin, by our plane-wave PAW DFT code. That relaxed each cell's atoms again at its volume, to 0.003 eV/Å, and found its force constants by perturbation theory, at 300 eV and Γ. They were interpolated to 4×4×4 wavevectors, with the long-ranged forces of the Born charges. Those forces are left out in cell 5, and the levels there are smeared by 0.05 eV. A mode's diffusivity sums its couplings to the others by the heat flux, and we gave that sum's delta function a Gaussian's standard deviation of 0.34 to 0.36 meV, which is four spacings of the lower half of the modes. The modes have Bose–Einstein statistics, and the structure is frozen at every temperature. Anharmonicity, the long free paths of sound waves, any electrons' heat and a film's interfaces are left out.", "known_error": "It usually reads low, and it failed its check on changes. For about 35 chalcogenide glasses and films at room temperature, it gave a median of about 0.75 of the measured value, and 0.6 to 1.15 for eight in ten. Most bulk selenides read about 0.7, as did Ge₂Sb₂Te₅, the best-measured film, while one laboratory's films and two Te-rich glasses mostly read high. It followed the changes among bulk Ge–Ga–Se glasses, but among like tellurides it did worse than assuming none. Other temperatures are unchecked, and many such glasses soften or crystallise below 600 K.", "numerical_tests": "In tests on about ten chalcogenide cells, another k-point moved the value at 300 K by up to 4%, and the recommended 500 eV by about 1% at most. Leaving out the Born charges' forces lowered it by 2 to 6%. VASP's force constants, with our own sum, gave 7% more in one cell. Twice the atoms moved GeSe₂'s by −1 ± 3%.", "cautions": ["Some of these results are doubtful; see the notes after them."], "at_300_k_w_per_m_k": 0.133, "its_standard_error_over_the_cells": 0.003, "by_cell_at_300_k_w_per_m_k": {"1": 0.129, "2": 0.136, "3": 0.127, "4": 0.143, "5": 0.137, "6": 0.124}, "thermal_diffusivity_at_300_k_mm2_per_s": 0.105, "by_temperature_w_per_m_k": {"100 K": 0.123, "150 K": 0.128, "200 K": 0.131, "250 K": 0.132, "300 K": 0.133, "400 K": 0.134, "500 K": 0.134, "600 K": 0.134}, "notes_on_the_results": {"cautions": ["In cell 4, some interpolated modes away from Γ are imaginary, and are left out.", "Cell 5: Its response to a field was very uneven, or off by over 10% by the program's estimate, so it was run again without the field."]}}, "minimum_thermal_conductivity": {"method": "Cahill and Pohl's formula, for comparison, with the speeds of sound from Voigt's averages of VASP's r²SCAN+rVV10 elastic constants. For those a learned potential proposed how the ions follow a strain.", "known_error": "It reads high. For about 35 chalcogenides, the value at 300 K was a median 1.3 times the measured one, and 1.1 to 2.1 for eight in ten. Such cells' Young's moduli average about 14% under the measured ones, so the speeds are probably a little low.", "longitudinal_and_transverse_speeds_km_per_s": [1.98, 1.04], "at_300_k_w_per_m_k": 0.23, "at_high_temperature_w_per_m_k": 0.23}, "thermodynamics": {"method": "Our harmonic sums over the same r²SCAN+rVV10 modes of our DFT code, at constant volume.", "known_error": "They weren't checked against measurements. They leave out anharmonicity, expansion, the glass transition and the configurational entropy.", "heat_capacity_j_per_g_k": {"100 K": 0.227, "150 K": 0.267, "200 K": 0.286, "250 K": 0.296, "300 K": 0.302, "400 K": 0.309, "500 K": 0.312, "600 K": 0.314}, "vibrational_entropy_at_300_k_j_per_k_and_mole_of_atoms": 43.9, "zero_point_energy_mev_per_atom": 25.1}, "vibrations": {"method": "Our sums over the same harmonic r²SCAN+rVV10 modes and Allen–Feldman diffusivities of our DFT code, with the cells pooled. A participation ratio is 1 where all atoms share a mode's energy equally.", "known_error": "They weren't checked against measurements. In four cells of various glasses, VASP's wavenumbers agreed within about 5 cm⁻¹ (root mean square). So small a cell describes the lowest band poorly, and overstates a localised mode's participation ratio.", "columns": ["per cent of the modes", "their mean diffusivity in mm²/s", "per cent of the conductivity at 300 K", "their mean participation ratio at Γ", "per cent of the infrared intensity at Γ, by the Born charges of cells 1, 2, 3, 4 and 6"], "by_wavenumber_per_cm": {"0 to 20": [4.1, 0.361, 15.0, 0.44, 0.2], "20 to 40": [11.5, 0.239, 27.4, 0.49, 1.0], "40 to 60": [12.2, 0.172, 21.0, 0.48, 2.3], "60 to 80": [10.5, 0.132, 13.7, 0.44, 3.0], "80 to 100": [8.9, 0.103, 9.0, 0.41, 4.2], "100 to 120": [8.9, 0.074, 6.5, 0.32, 4.5], "120 to 140": [7.1, 0.038, 2.6, 0.22, 3.6], "140 to 160": [1.1, 0.009, 0.1, 0.09, 0.5], "160 to 180": [0.1, 0.001, 0.0, 0.04, 0.0], "180 to 200": [2.5, 0.004, 0.1, 0.05, 2.8], "200 to 220": [3.6, 0.013, 0.4, 0.09, 6.3], "220 to 240": [6.4, 0.019, 1.1, 0.12, 13.3], "240 to 260": [8.6, 0.018, 1.4, 0.15, 20.2], "260 to 280": [10.0, 0.017, 1.5, 0.15, 20.1], "280 to 300": [3.5, 0.009, 0.3, 0.06, 14.1], "300 to 320": [0.9, 0.004, 0.0, 0.04, 3.9]}}, "dielectric_response": {"method": "Perturbation theory in r²SCAN+rVV10 by our DFT code, on one shifted k-point, with the ions' part from the harmonic modes at Γ. One soft mode can dominate that part in a cell, so these are medians over cells 1, 2, 3, 4 and 6.", "known_error": "These weren't checked against measurements, and defect levels in a quenched cell's gap can inflate them. In 99 chalcogenide cells the electronic constant was a median 6% above that of a method in VASP, and the static one 9%.", "electronic_dielectric_constant": 7.18, "static_dielectric_constant": 8.79, "mean_born_charges_e": {"Ge": 2.34, "Se": -0.18}}, "run_times": ["r²SCAN+rVV10 relaxation, perturbation theory with a field and Allen–Feldman sums in our DFT code, 6 runs (100 atoms): 1,187 to 1,520 s each on 16 vCPUs (AMD EPYC).", "r²SCAN+rVV10 relaxation, perturbation theory and Allen–Feldman sums in our DFT code (100 atoms): 973 s on 16 vCPUs (AMD EPYC)."]}